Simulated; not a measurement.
{"series": "A free film of a compound in the phase rock salt (Fm-3m) with (100) faces, 9 layers of cations thick, at its crystal's own lattice, bare", "what_changes": "the compound", "about": "These values are gathered from the members' own records, and the series may have further members that aren't given here. A pair of members is compared in the methods that have both. The methods disagree on it if two put it in opposite orders, each by more than any stated margin, and it's otherwise too close to tell if one is within that margin. Signs are counted likewise. A percentage is null where the mean size is within the margin. Agreement between methods doesn't show that they're right.", "quantities": [{"quantity": "the mean surface energy of its two faces, in J/m²", "methods_and_checks": ["Single points, in VASP unless another code is named, on r²SCAN+rVV10 structures that the learned potential PET-MAD searched, at 0 K with static nuclei. One-shot HSE06 is HSE06's energy and levels on r²SCAN+rVV10's orbitals, without self-consistency. r²SCAN+rVV10's bare surface energies, as means over Wulff shapes, against 17 measured on oxides, nearly all by calorimetry on powders: 28% off on average (our mark is 25%), and 7 are too large in size; the changes between them are 79% off (mark 50%), and 37 of 49 go the right way. This missed our marks. The measurements disagree too: monoclinic ZrO2 has 3.45 J/m² by its heat of solution (Radha et al., 2009), and 1.93 by that of adsorbing water (Drazin and Castro, 2015). r²SCAN+rVV10's shifts of the outer atoms, against 18 from diffraction on TiO2, Al2O3, MgO and ZnO: 64% off on average (our mark is 40%), and 12 are too large in size; 16 of 18 have the right sign. This missed our marks. A search with twice the effort, from another seed, found a lower form, by over 0.02 J/m², in 0 of 40 bare films that keep their phase. The largest gain was 0.00 J/m², or 0% of their mean surface energy. The records give the forms so found, but a film with no such start may have missed as much."], "members": [{"member": "AlN", "r²SCAN+rVV10": 1.813, "r²SCAN": 1.539, "PBEsol": 1.51, "LDA": 1.709, "one-shot HSE06": 1.487}, {"member": "GaN", "r²SCAN+rVV10": 1.402, "r²SCAN": 1.092, "PBEsol": 1.046, "LDA": 1.253, "one-shot HSE06": 1.024}, {"member": "MgO", "r²SCAN+rVV10": 1.284, "r²SCAN": 1.097, "PBEsol": 0.998, "LDA": 1.195, "one-shot HSE06": 0.979}], "agreement": {"margin": 0.02, "all methods": {"on_each_member's_sign": {"agree": 3, "disagree": 0}, "on_each_pair's_order": {"agree": 2, "disagree": 0, "too_close_to_tell": 1}}, "r²SCAN against r²SCAN+rVV10": {"on_each_member's_sign": {"agree": 3, "disagree": 0}, "on_each_pair's_order": {"agree": 2, "disagree": 0, "too_close_to_tell": 1}, "mean_difference": -0.257, "mean_absolute_difference_as_percent_of_the_mean_size": 17.1, "mean_absolute_difference_in_changes_between_members_as_percent_of_their_mean_size": 23.3}, "PBEsol against r²SCAN+rVV10": {"on_each_member's_sign": {"agree": 3, "disagree": 0}, "on_each_pair's_order": {"agree": 3, "disagree": 0}, "mean_difference": -0.315, "mean_absolute_difference_as_percent_of_the_mean_size": 21.0, "mean_absolute_difference_in_changes_between_members_as_percent_of_their_mean_size": 13.2}, "LDA against r²SCAN+rVV10": {"on_each_member's_sign": {"agree": 3, "disagree": 0}, "on_each_pair's_order": {"agree": 3, "disagree": 0}, "mean_difference": -0.114, "mean_absolute_difference_as_percent_of_the_mean_size": 7.6, "mean_absolute_difference_in_changes_between_members_as_percent_of_their_mean_size": 11.3}, "one-shot HSE06 against r²SCAN+rVV10": {"on_each_member's_sign": {"agree": 3, "disagree": 0}, "on_each_pair's_order": {"agree": 3, "disagree": 0}, "mean_difference": -0.336, "mean_absolute_difference_as_percent_of_the_mean_size": 22.4, "mean_absolute_difference_in_changes_between_members_as_percent_of_their_mean_size": 13.8}}}, {"quantity": "the film's energy over the compound's usual crystal, in meV per cation", "methods_and_checks": ["Single points, in VASP unless another code is named, on r²SCAN+rVV10 structures that the learned potential PET-MAD searched, at 0 K with static nuclei. One-shot HSE06 is HSE06's energy and levels on r²SCAN+rVV10's orbitals, without self-consistency. r²SCAN+rVV10's bare surface energies, as means over Wulff shapes, against 17 measured on oxides, nearly all by calorimetry on powders: 28% off on average (our mark is 25%), and 7 are too large in size; the changes between them are 79% off (mark 50%), and 37 of 49 go the right way. This missed our marks. The measurements disagree too: monoclinic ZrO2 has 3.45 J/m² by its heat of solution (Radha et al., 2009), and 1.93 by that of adsorbing water (Drazin and Castro, 2015). r²SCAN+rVV10's shifts of the outer atoms, against 18 from diffraction on TiO2, Al2O3, MgO and ZnO: 64% off on average (our mark is 40%), and 12 are too large in size; 16 of 18 have the right sign. This missed our marks. A search with twice the effort, from another seed, found a lower form, by over 0.02 J/m², in 0 of 40 bare films that keep their phase. The largest gain was 0.00 J/m², or 0% of their mean surface energy. The records give the forms so found, but a film with no such start may have missed as much."], "members": [{"member": "AlN", "r²SCAN+rVV10": 493.4, "r²SCAN": 504.4, "PBEsol": 377.2, "LDA": 380.6, "one-shot HSE06": 481.9}, {"member": "GaN", "r²SCAN+rVV10": 1040.7, "r²SCAN": 1064.1, "PBEsol": 1002.2, "LDA": 1027.0, "one-shot HSE06": 1098.0}, {"member": "MgO", "r²SCAN+rVV10": 156.1, "r²SCAN": 133.3, "PBEsol": 121.4, "LDA": 145.3, "one-shot HSE06": 119.0}], "agreement": {"margin": 3.0, "all methods": {"on_each_member's_sign": {"agree": 3, "disagree": 0}, "on_each_pair's_order": {"agree": 3, "disagree": 0}}, "r²SCAN against r²SCAN+rVV10": {"on_each_member's_sign": {"agree": 3, "disagree": 0}, "on_each_pair's_order": {"agree": 3, "disagree": 0}, "mean_difference": 3.87, "mean_absolute_difference_as_percent_of_the_mean_size": 3.4, "mean_absolute_difference_in_changes_between_members_as_percent_of_their_mean_size": 5.2}, "PBEsol against r²SCAN+rVV10": {"on_each_member's_sign": {"agree": 3, "disagree": 0}, "on_each_pair's_order": {"agree": 3, "disagree": 0}, "mean_difference": -63.1, "mean_absolute_difference_as_percent_of_the_mean_size": 11.2, "mean_absolute_difference_in_changes_between_members_as_percent_of_their_mean_size": 9.2}, "LDA against r²SCAN+rVV10": {"on_each_member's_sign": {"agree": 3, "disagree": 0}, "on_each_pair's_order": {"agree": 3, "disagree": 0}, "mean_difference": -45.8, "mean_absolute_difference_as_percent_of_the_mean_size": 8.1, "mean_absolute_difference_in_changes_between_members_as_percent_of_their_mean_size": 11.5}, "one-shot HSE06 against r²SCAN+rVV10": {"on_each_member's_sign": {"agree": 3, "disagree": 0}, "on_each_pair's_order": {"agree": 3, "disagree": 0}, "mean_difference": 2.9, "mean_absolute_difference_as_percent_of_the_mean_size": 6.3, "mean_absolute_difference_in_changes_between_members_as_percent_of_their_mean_size": 10.7}}}, {"quantity": "the film's gap, in eV", "methods_and_checks": ["Single points, in VASP unless another code is named, on r²SCAN+rVV10 structures that the learned potential PET-MAD searched, at 0 K with static nuclei. One-shot HSE06 is HSE06's energy and levels on r²SCAN+rVV10's orbitals, without self-consistency. The crystals' ionisation energies in HSE06, one-shot or self-consistent, against 9 from photoemission on oxides and GaN: 7% off on average (our mark is 10%), and 3 are too large in size; the changes between them are 71% off (mark 50%), and 24 of 27 go the right way. This missed our marks. A search with twice the effort, from another seed, found a lower form, by over 0.02 J/m², in 0 of 40 bare films that keep their phase. The largest gain was 0.00 J/m², or 0% of their mean surface energy. The records give the forms so found, but a film with no such start may have missed as much. One-shot gaps are wider than self-consistent ones by 10% in TiO2, 32% in CeO2, and within 5% of them in our other compounds that had both."], "members": [{"member": "AlN", "r²SCAN+rVV10": 3.79, "one-shot HSE06": 4.42}, {"member": "GaN", "r²SCAN+rVV10": 0.51, "one-shot HSE06": 1.21}, {"member": "MgO", "r²SCAN+rVV10": 4.27, "one-shot HSE06": 5.11}], "agreement": {"margin": 0.05, "one-shot HSE06 against r²SCAN+rVV10": {"on_each_member's_sign": {"agree": 3, "disagree": 0}, "on_each_pair's_order": {"agree": 3, "disagree": 0}, "mean_difference": 0.723, "mean_absolute_difference_as_percent_of_the_mean_size": 25.3, "mean_absolute_difference_in_changes_between_members_as_percent_of_their_mean_size": 5.6}}}, {"quantity": "the crystal's ionisation energy through the film's faces, as their mean, in eV", "methods_and_checks": ["Single points, in VASP unless another code is named, on r²SCAN+rVV10 structures that the learned potential PET-MAD searched, at 0 K with static nuclei. One-shot HSE06 is HSE06's energy and levels on r²SCAN+rVV10's orbitals, without self-consistency. The crystals' ionisation energies in HSE06, one-shot or self-consistent, against 9 from photoemission on oxides and GaN: 7% off on average (our mark is 10%), and 3 are too large in size; the changes between them are 71% off (mark 50%), and 24 of 27 go the right way. This missed our marks. A search with twice the effort, from another seed, found a lower form, by over 0.02 J/m², in 0 of 40 bare films that keep their phase. The largest gain was 0.00 J/m², or 0% of their mean surface energy. The records give the forms so found, but a film with no such start may have missed as much. One-shot gaps are wider than self-consistent ones by 10% in TiO2, 32% in CeO2, and within 5% of them in our other compounds that had both."], "members": [{"member": "AlN", "r²SCAN+rVV10": 4.85, "one-shot HSE06": 5.41}, {"member": "GaN", "r²SCAN+rVV10": 4.88, "one-shot HSE06": 5.35}, {"member": "MgO", "r²SCAN+rVV10": 5.47, "one-shot HSE06": 6.25}], "agreement": {"margin": 0.05, "one-shot HSE06 against r²SCAN+rVV10": {"on_each_member's_sign": {"agree": 3, "disagree": 0}, "on_each_pair's_order": {"agree": 2, "disagree": 0, "too_close_to_tell": 1}, "mean_difference": 0.603, "mean_absolute_difference_as_percent_of_the_mean_size": 11.9, "mean_absolute_difference_in_changes_between_members_as_percent_of_their_mean_size": 50.0}}}, {"quantity": "the mean surface stress, in N/m", "methods_and_checks": ["Single points, in VASP unless another code is named, on r²SCAN+rVV10 structures that the learned potential PET-MAD searched, at 0 K with static nuclei. One-shot HSE06 is HSE06's energy and levels on r²SCAN+rVV10's orbitals, without self-consistency. It hasn't been checked against measurements. A search with twice the effort, from another seed, found a lower form, by over 0.02 J/m², in 0 of 40 bare films that keep their phase. The largest gain was 0.00 J/m², or 0% of their mean surface energy. The records give the forms so found, but a film with no such start may have missed as much."], "members": [{"member": "AlN", "r²SCAN+rVV10": 6.25}, {"member": "GaN", "r²SCAN+rVV10": 4.12}, {"member": "MgO", "r²SCAN+rVV10": 3.51}]}]}